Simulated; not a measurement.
{"formula": "Ni6GaAl3", "space_group": "P2_1/m", "property": "relaxed structure and formation energy", "method": {"name": "r²SCAN", "program": "dft", "known_error": "On alloys and other crystals with few anions or none in our tests, it missed measured formation enthalpies by 0.05 eV per atom and volumes by 1.5% on average. Its competing phases and elements may have used any of our builds. Put on one zero, their energies agreed within 0.13 meV per atom in nine of ten, but about one magnetic run in fifty ended in another state."}, "notes": ["A learned potential took the relaxation's first steps, and DFT finished it. No distortion of lower symmetry was looked for, except any that an order of spins or orbitals brings, so the crystal may be unstable against one.", "The hull is built from a list of measured and predicted phases of these elements, in the same method. Most of those were relaxed by a learned potential and then loosely by DFT, which in a few left the potential's cell as it was.", "In our tests the cohesive energies of 22 transition metals missed by 0.4 eV per atom on average, and a compound carries its elements' errors in proportion.", "The states at the Fermi level are averaged over about 0.1 eV.", "A label such as Ni1 counts that element's sites, in the structure's order.", "The formation energy is relative to ferromagnetic fcc Ni, α-Ga and fcc Al.", "Our list of phases has no other structure of this formula, so none was compared."], "values": {"formation_energy_eV_per_atom": -0.499, "energy_above_hull_meV_per_atom": 38, "cohesive_energy_eV_per_atom": 4.65, "band_gap_eV": 0.0, "states_at_fermi_level_per_eV_per_atom": 0.53, "unenhanced_sommerfeld_coefficient_mJ_per_K2_per_mol_of_atoms": 1.24, "density_g_per_cm3": 7.28, "volume_Å3_per_atom": 11.46, "magnetic_order": "none", "dimensions_of_bonding": 3, "is_polar": false, "nearest_neighbours_Å": {"Ni–Ga": 2.38, "Ni–Al": 2.41, "Ni–Ni": 2.44}, "neighbours": {"Ni1": "7 Al at 2.43 to 2.53 Å and 7 Ni (1 at 2.48 and 6 at 2.79 to 2.86 Å)", "Ni2 and Ni5": "4 Al at 2.44 to 2.51 Å, 3 Ga at 2.45 to 2.53 Å and 7 Ni (1 at 2.50 and 6 at 2.81 to 2.87 Å)", "Ni3": "8 Ni at 2.44 to 2.50 Å, 4 Al (1 at 2.75 and 3 at 2.78 Å) and 2 Ga at 2.80 Å", "Ni4": "1 Ga at 2.38 Å, 4 Al (2 at 2.41 and 2 at 2.43 Å) and 9 Ni (3 at 2.44 to 2.47 and 6 at 2.79 to 2.90 Å)", "Ni6": "1 Ga at 2.41 Å, 5 Al at 2.41 to 2.50 Å and 8 Ni (2 at 2.48 and 6 at 2.82 to 2.88 Å)", "Ga": "10 Ni at 2.38 to 2.80 Å and 2 Al at 2.85 and 2.89 Å", "Al1": "8 Ni at 2.43 to 2.47 Å, 5 Al (2 at 2.84, 1 at 2.89 and 2 at 2.90 Å) and 1 Ga at 2.85 Å", "Al2": "11 Ni at 2.41 to 2.78 Å and 3 Al (1 at 2.89 and 2 at 2.90 Å)", "Al3": "9 Ni at 2.41 to 2.78 Å, 4 Al (2 at 2.84 and 2 at 2.85 Å) and 1 Ga at 2.89 Å"}, "shortest_distances_of_other_pairs_Å": {"Ga–Ga": 2.98}, "lowest_mixture_of_other_formulas": [{"formula": "Ni5GaAl2", "space_group": "Cmmm", "share_of_atoms": 0.8, "formation_energy_eV_per_atom": -0.502, "structure_is_from": "OQMD"}, {"formula": "NiAl", "space_group": "Pm-3m", "share_of_atoms": 0.2, "formation_energy_eV_per_atom": -0.676, "structure_is_from": "the Materials Project"}], "energy_above_that_mixture_meV_per_atom": 38}, "structure": {"cell": {"a": 6.961, "b": 4.018, "c": 8.537, "beta": 106.22}, "sites": [["Ni", "2e", 0.0491, 0.25, 0.4043], ["Ni", "2e", 0.2523, 0.25, 0.9984], ["Ni", "2e", 0.3506, 0.25, 0.3039], ["Ni", "2e", 0.4438, 0.25, 0.6016], ["Ni", "2e", 0.6501, 0.25, 0.1959], ["Ni", "2e", 0.8534, 0.25, 0.7998], ["Ga", "2e", 0.5562, 0.25, 0.8913], ["Al", "2e", 0.1487, 0.25, 0.7006], ["Al", "2e", 0.7382, 0.25, 0.5017], ["Al", "2e", 0.9593, 0.25, 0.1049]], "relaxed_in": "r²SCAN", "before_relaxation": {"source": "a calculated one from the Alexandria database", "space_group": "P2_1/m", "cell": {"a": 7.07, "b": 4.042, "c": 8.612, "beta": 105.6}, "sites": [["Ni", "2e", 0.0483, 0.25, 0.4044], ["Ni", "2e", 0.251, 0.25, 0.9968], ["Ni", "2e", 0.3501, 0.25, 0.3032], ["Ni", "2e", 0.4413, 0.25, 0.6003], ["Ni", "2e", 0.6514, 0.25, 0.1973], ["Ni", "2e", 0.8561, 0.25, 0.8011], ["Ga", "2e", 0.5569, 0.25, 0.8903], ["Al", "2e", 0.1486, 0.25, 0.6999], ["Al", "2e", 0.7381, 0.25, 0.5038], ["Al", "2e", 0.9592, 0.25, 0.1052]]}}, "notes_on_the_results": {"notes": ["The relaxed crystal is itself among the listed phases, one from Alexandria.", "No lower state came from starting with parallel or opposed spins."]}, "run_times": {"relaxation_and_ground_state": ["The learned potential PET-OMat, first guess at the structure, which DFT may not use (20 atoms): 12 s on 4 vCPUs (AMD EPYC).", "r²SCAN single point (20 atoms, 36 k-points, spin-polarised): 40 s on 4 vCPUs (Intel Xeon).", "r²SCAN single point, 11 runs (20 atoms): from 8 s (144 k-points, light settings) to 44 s (144 k-points, spin-polarised, light settings) on 16 vCPUs, summing to 4.2 min.", "r²SCAN relaxation, 2 runs (20 atoms): 22 s (168 k-points, 7 steps) and 49 s (360 k-points, 6 steps) on 16 vCPUs.", "r²SCAN single point with band energies (20 atoms, 200 k-points, bands at 276 k-points): 31 s on 16 vCPUs (Intel Xeon).", "Together these used 98 vCPU-minutes."]}}